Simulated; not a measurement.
{"formula": "MgIr2Si2", "space_group": "I4/mmm", "property": "plasma frequency and Fermi velocity", "method": {"name": "r²SCAN", "program": "The DFT code and BoltzTraP2 26.3.1", "known_error": "In our tests on 28 metals, its plasma frequencies missed the measured ones by 13% in the median and were mostly too high, most of all in the magnets Fe and FeSn, at 1.7 and 2.6 times the measured."}, "notes": ["BoltzTraP2 interpolated the bands from 264 irreducible k-points. The sums over the Fermi surface are at 300 K, without spin–orbit coupling. The plasma frequency is Drude's, unscreened. All electrons are taken to have one mean free path λ, which isn't calculated. Correlations that make electrons heavier are left out."], "caution": "The crystal's structure or ground state is in some doubt; see the notes after the results.", "values": {"plasma_frequency_eV": 4.77, "rms_fermi_velocity_1e5_m_per_s": 7.29, "resistivity_times_mean_free_path_1e-16_ohm_m2": 16.3, "lowest_plasma_frequency_eV": 4.44, "highest_plasma_frequency_eV": 5.36, "resistivity_times_mean_free_path_along_best_axis_1e-16_ohm_m2": 13.4, "resistivity_times_mean_free_path_along_worst_axis_1e-16_ohm_m2": 18.3}, "structure": {"cell": {"a": 4.058, "c": 9.557}, "sites": [["Mg", "2a", 0, 0, 0], ["Ir", "4d", 0, 0.5, 0.25], ["Si", "4e", 0, 0, 0.3786]], "relaxed_in": "r²SCAN", "starting_structure": "a calculated one from the Alexandria database"}, "ground_state": {"method": "r²SCAN", "program": "dft", "energy_above_hull_meV_per_atom": 48, "magnetic_order": "none"}, "notes_on_the_results": {"notes": ["The plasma frequency is 4.44 eV in the ab plane and 5.36 along c, with a root mean square of 4.77. On their own k-mesh, these sums have 0.26 states per eV and atom at the Fermi level.", "The resistivity times λ is 18.3 × 10⁻¹⁶ Ω m² in the ab plane and 13.4 along c, with a harmonic mean of 16.3.", "The remaining notes are on the crystal's structure and ground state.", "Another structure of this formula, one from Alexandria in space group P4/nmm, lies 21 meV per atom below the crystal."]}, "run_times": {"this_property": ["r²SCAN single point with band energies, 3 runs (5 atoms, 576 k-points): from 7 s (bands at 100 k-points) to 13 s (bands at 320 k-points) on 4 vCPUs (AMD EPYC), summing to 28 s.", "BoltzTraP2, band interpolation and Boltzmann transport, 2 runs (5 atoms, 3 bands): 8 s (100 irreducible k-points) and 9 s (264 irreducible k-points) on 4 vCPUs (AMD EPYC).", "Together these used 3.0 vCPU-minutes."]}}